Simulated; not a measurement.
{"formula": "KNpSnCl6", "space_group": "P-31c", "property": "relaxed structure and formation energy", "method": {"name": "r²SCAN+rVV10", "program": "dft", "known_error": "On compounds of Pa to Cm in our tests, with or without rVV10, it missed over 50 measured formation enthalpies by 0.07 to 0.08 eV per atom and 147 volumes by 2.2% on average."}, "notes": ["A learned potential took the relaxation's first steps, and DFT finished it. No distortion of lower symmetry was looked for, except any that an order of spins or orbitals brings, so the crystal may be unstable against one.", "The values with spin–orbit coupling rest on a further run, with no atom moved and the spins started along c. All the others leave it out. With Pa to Cm we haven't tested the coupling's effect on the formation energy against measurement, and it can differ much between functionals and between programs.", "The hull is built from a list of measured and predicted phases of these elements, in the same method. Most of those were relaxed by a learned potential and then loosely by DFT, which in a few left the potential's cell as it was.", "In our tests the cohesive energies of Th to Cm missed by up to 1 eV per atom.", "The formation energy is relative to bcc K, α-Np, grey Sn and Cl₂ molecules.", "Our list of phases has no other structure of this formula, so none was compared.", "A partly filled 5f shell has several states in r²SCAN, and a calculation can end in one that is up to 0.1 eV per atom above the lowest, with another gap and another ranking of the magnetic orders.", "The moments on neptunium are the spins alone, without the orbital moment, which opposes the spin and is usually as large or larger. The real moments on neptunium, and their order, may be quite different, or they may vanish.", "Neptunium has no stable isotope, so this crystal is radioactive.", "With spin–orbit coupling a gap in r²SCAN+rVV10 is usually too narrow, so it needn't be nearer the real one than the gap without.", "r²SCAN+rVV10 can choose the wrong magnetic order, or give one to a crystal that really has none."], "caution": "Some of these results are doubtful; see the notes after them.", "values": {"formation_energy_eV_per_atom": -1.978, "energy_above_hull_meV_per_atom": 84, "cohesive_energy_eV_per_atom": 3.89, "band_gap_eV": 1.87, "gap_is_direct": true, "least_direct_gap_eV": 1.87, "density_g_per_cm3": 3.47, "volume_Å3_per_atom": 32.33, "magnetic_order": "ferromagnetic", "kind_of_order_is_decided_in_this_method": false, "net_moment_μB_per_formula_unit": 4.0, "formation_energy_with_spin_orbit_eV_per_atom": -1.947, "band_gap_with_spin_orbit_eV": 1.73, "dimensions_of_bonding": 3, "is_polar": false, "nearest_neighbours_Å": {"Np–Cl": 2.75, "Sn–Cl": 2.83, "K–Cl": 3.1}, "neighbours": {"K": "6 Cl at 3.10 Å [KCl₆ octahedron, angles 85 to 95°]", "Np": "6 Cl at 2.75 Å [NpCl₆ octahedron, angles 83 to 93°]", "Sn": "6 Cl at 2.83 Å [SnCl₆ octahedron, angles 80 to 94°]", "Cl": "1 Np at 2.75 Å, 1 Sn at 2.83 Å and 1 K at 3.10 Å"}, "lowest_mixture_of_other_formulas": [{"formula": "KSn2Cl5", "space_group": "I4/mcm", "share_of_atoms": 0.444, "formation_energy_eV_per_atom": -1.514, "structure_is_from": "the Materials Project"}, {"formula": "NpCl3", "space_group": "P6_3/m", "share_of_atoms": 0.333, "formation_energy_eV_per_atom": -2.533, "structure_is_from": "the Materials Project"}, {"formula": "K2NpCl5", "space_group": "Pnma", "share_of_atoms": 0.222, "formation_energy_eV_per_atom": -2.452, "structure_is_by_analogy": true}], "energy_above_that_mixture_meV_per_atom": 84}, "structure": {"cell": {"a": 7.331, "c": 12.502}, "sites": [["K", "2b", 0, 0, 0], ["Np", "2c", "1/3", "2/3", 0.25], ["Sn", "2d", "2/3", "1/3", 0.25], ["Cl", "12i", 0.0089, 0.3658, 0.1293]], "relaxed_in": "r²SCAN+rVV10", "before_relaxation": {"source": "a calculated one from the Alexandria database", "space_group": "P-31c", "cell": {"a": 7.38, "c": 13.337}, "sites": [["K", "2b", 0, 0, 0], ["Np", "2c", "1/3", "2/3", 0.25], ["Sn", "2d", "2/3", "1/3", 0.25], ["Cl", "12i", 0.0127, 0.3689, 0.1362]]}}, "notes_on_the_results": {"notes": ["Through its 6 Cl, Np shares edges with 3 Sn. Through its 6 Cl, Sn shares edges with 3 Np. That count leaves out K.", "The magnetic order is undecided, since the lowest states are too close to rank with confidence.", "A distortion to a lower symmetry strains the crystal by up to 0.7% and shifts atoms by up to 0.04 Å, which is averaged out in the structure that is given.", "The band gap is direct, at a point near k = (0.47, −0.23, 0.17). Both edges of the gap belong to the majority spin. The conduction bands are as low at a point near k = (0.58, −0.29, 0.38), to within 0.01 eV. r²SCAN puts the filled 5f levels of neptunium too high and the empty ones too low, so the real gap may be much wider than r²SCAN's, as it was by 1.5 to 2 eV in our tests of three dioxides. Here k is in the reciprocal axes of the conventional cell."]}, "run_times": {"relaxation_and_ground_state": ["The learned potential PET-OMat, first guess at the structure, which DFT may not use (18 atoms): 9 s on 4 vCPUs (AMD EPYC).", "r²SCAN+rVV10 single point, 12 runs (spin-polarised): from 26 s (18 atoms, 32 k-points, light settings) to 6.3 min (36 atoms, 45 k-points) on 16 vCPUs (Intel Xeon), summing to 18 min.", "r²SCAN+rVV10 single point, 3 runs (18 atoms, spin-polarised, light settings): from 65 s (18 k-points) to 72 s (12 k-points) on 4 vCPUs (Intel Xeon), summing to 3.5 min.", "r²SCAN+rVV10 relaxation, 5 runs (spin-polarised): from 66 s (18 atoms, 18 k-points, 2 steps) to 10 min (36 atoms, 45 k-points, 2 steps) on 16 vCPUs (Intel Xeon), summing to 23 min.", "r²SCAN+rVV10 single point with band energies, 3 runs (18 atoms, spin-polarised): from 55 s (12 k-points, bands at 20 k-points) to 95 s (60 k-points, bands at 59 k-points) on 16 vCPUs (Intel Xeon), summing to 4.1 min.", "r²SCAN+rVV10+SOC single point with band energies, 2 runs (18 atoms, 12 k-points): 11 min (bands at 20 k-points) and 35 min (with a search for the band edges over many further k-points) on 16 vCPUs (Intel Xeon).", "Together these used 25 vCPU-hours."]}}